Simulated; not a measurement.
{"formula": "K2Li2SrF7", "space_group": "C2/m", "property": "refractive index and optical absorption", "method": {"name": "r²SCAN by independent particles, moved to HSE06's gap, without excitons, local fields, phonons or spin–orbit coupling", "program": "dft", "known_error": "We have no test on magnets, and in our tests on 54 other crystals with direct gaps over 1.2 eV, it missed the refractive index measured below the gap by 3% on average."}, "notes": ["The onsets share the error of HSE06's gap. We have no test on such magnets, and in our tests on 44 magnetic insulators of 3d metals HSE06 missed the measured gap by 0.7 eV on average.", "Coordinates of k are in the reciprocal axes of the conventional cell.", "The remaining notes are on the crystal's structure and ground state.", "Where the moments lie on non-metals, the gap in r²SCAN can be far narrower than a hybrid functional's.", "r²SCAN can choose the wrong magnetic order, or give one to a crystal that really has none."], "caution": "Some of these results are doubtful; see the notes after them.", "structure": {"cell": {"a": 20.834, "b": 3.985, "c": 3.818, "beta": 97.49}, "sites": [["K", "4i", 0.1822, 0, 0.1928], ["Li", "4i", 0.3998, 0, 0.3833], ["Sr", "2a", 0, 0, 0], ["F", "2d", 0, 0.5, 0.5], ["F", "4i", 0.0851, 0, 0.6039], ["F", "4i", 0.3095, 0, 0.2893], ["F", "4i", 0.4209, 0, 0.8885]], "relaxed_in": "r²SCAN", "starting_structure": "a calculated one from the Alexandria database"}, "values": {"refractive_index_at_long_wavelengths": 2.81, "electronic_permittivity": 9.73, "refractive_index_at_589_nm": 1.33, "refractive_index_at_589_nm_by_polarisation": {"at 37° from a": 1.3, "along b": 1.34, "at 44° from c": 1.36}, "birefringence_at_long_wavelengths": 2.986, "birefringence_at_589_nm": 0.068, "abbe_number": null, "onset_of_direct_absorption_at_1_per_μm_eV": 0.6, "onset_above_band_gap_eV": 0.0, "onset_of_direct_absorption_at_10_per_μm_eV": 0.64, "direct_absorption_at_589_nm_per_μm": 18, "efficiency_of_an_ideal_solar_cell_0.5_μm_thick_by_direct_absorption_percent": 18.8}, "ground_state": {"method": "r²SCAN", "program": "dft", "energy_above_hull_meV_per_atom": 39, "magnetic_order": "ferromagnetic", "kind_of_order_is_decided_in_this_method": false}, "notes_on_the_results": {"notes": ["Every transition is moved up by 0.40 eV, which makes the least direct gap 0.60 eV, as in HSE06. That is also its band gap.", "The transition across r²SCAN's least direct gap, at the zone-boundary point k = (1, 0, 0), is weak: its Kane energy 2|p|²/m is 0.10 eV, as a mean over polarisations. That is summed over the 2 transitions within about 0.03 eV of the lowest. No transition at that point up to 3.0 eV higher has a mean Kane energy of 1 eV. But absorption is strong just above that gap, so the transition across the least direct gap doesn't describe the edge.", "The polarisations' onsets lie close together: their spread, from where one reaches 1 per μm to where all do, is 0.02 eV.", "Up to 8 eV, the mean ε₂, smoothed by 0.1 eV, has peaks of 21 at 0.8 eV and 1.2 at 2.1 eV.", "Light of 589 nm lies above the direct gap, so the index there is the real part of a complex one, which we haven't tested and which can change fast with the wavelength. The mean index rises by 0.0834 from 656 to 486 nm, for an Abbe number of 3.5, which doesn't count, since the crystal absorbs at or near those wavelengths.", "The mean indices, the absorption, its onsets and the efficiency are from n and k averaged over the three principal polarisations, whose permittivities are the eigenvalues of the complex tensor. The electronic permittivity is the mean of those eigenvalues in the static limit, and so needn't be the mean index squared. At 589 nm the three polarisations have indices of 1.30, 1.34 and 1.36, and coefficients 4πk/λ of 51, 1.9 and 0.40 per μm. Where the polarisations differ much, a real film or powder can be far from their mean, depending on its grains' size and orientation. Strong transitions at lower photon energies push at least one polarisation's ε₁ near or below zero there. Local fields and those transitions' lifetimes would move and weaken that resonance, so the values at this wavelength are only rough.", "Sunlight (AM1.5G) offers 62.1 mA/cm² above the band gap of 0.60 eV, of which a film 500 nm thick on a mirror, with no reflection at its front, absorbs 61.2. With only the radiative loss of a perfect absorber with that gap, a film's efficiency would be 18.8%. That is as uncertain as the absorption near the edge.", "The shift exceeds the gap that it corrects, so the strength of the absorption near the edge is uncertain. Where that absorption is strong, the index is uncertain too, even at long wavelengths. In a magnet one shift for all transitions is crude, and those within an ion's own shell, which colour many such crystals, are missing.", "The remaining notes are on the crystal's structure and ground state.", "The crystal's relaxation began in space group I4/mmm with 12 atoms in the primitive cell, and didn't keep that symmetry.", "The magnetic order is undecided, since the lowest states are too close to rank with confidence.", "The gap depends on the order: in r²SCAN and on the same k-points, another state, with opposed spins and no net moment, has a gap that is 0.07 eV wider."]}, "run_times": {"this_property": ["HSE06 single point with band energies, 2 runs (12 atoms, 49 k-points, spin-polarised): 28 s (bands at 5 k-points) and 33 s (bands at 9 k-points) on 16 vCPUs (Intel Xeon).", "r²SCAN single point with independent-particle optics (12 atoms, 240 k-points, 82 bands, k·p interpolation between the k-points, spin-polarised): 40 s on 16 vCPUs (Intel Xeon).", "r²SCAN single point with independent-particle optics (12 atoms, 240 k-points, 1 k-point for the optics, 20 empty bands, spin-polarised): 26 s on 16 vCPUs (Intel Xeon).", "Together these used 34 vCPU-minutes."]}}